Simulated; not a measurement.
{"material": "amorphous Hf₅₆Ta₄₄ oxide", "nominal_atomic_percent": {"Hf": 17.39, "O": 68.94, "Ta": 13.66}, "how_its_cells_were_made": "The learned potential PET-MAD-S 1.6 cooled 6 melts of about 102 atoms (starting temperature 4400 to 4500 K) at 96 to 99 K/ps, with its pressure corrected to DFT's, to 45% of their starting temperature, and then to 300 K in a few ps. VASP, in r²SCAN+rVV10 without spin, then relaxed each glass's atoms and volume at 0 K. Springs kept the hot anions from pairing. So fast a quench leaves more disorder than a real glass has, and the composition may really crystallise or unmix.", "cell": "Number 1 of 6. One cell's values scatter about the glass's.", "atoms_in_the_cell": {"Hf": 17, "O": 69, "Ta": 14}, "structure": {"method": "A learned potential's quench, last relaxed in r²SCAN+rVV10 by our DFT code.", "cubic_cell_side_angstrom": 10.912, "positions_angstrom": {"Hf": [[3.5, 10.48, 9.39], [1.74, 4.52, 8.48], [5.67, 7.13, 9.81], [8.12, 9.86, 3.93], [0.27, 10.19, 8.96], [0.75, 7.13, 0.13], [0.93, 2.11, 10.62], [8.55, 0.23, 6.94], [3.85, 2.84, 0.39], [7.19, 6.45, 2.61], [2.89, 7.61, 7.78], [10.01, 2.34, 4.86], [1.57, 4.9, 5.08], [7.17, 2.03, 2.58], [5.36, 9.68, 1.69], [0.8, 7.43, 3.3], [5.99, 8.9, 6.71]], "O": [[9.83, 6.43, 10.5], [5.43, 5.59, 3.03], [3.69, 4.51, 1.73], [6.86, 10.26, 8.02], [0.58, 9.05, 10.59], [0.39, 5.78, 1.87], [10.31, 8.19, 8.4], [4.32, 1.44, 9.98], [2.38, 1.82, 1.22], [7.57, 2.99, 0.84], [8.53, 0.82, 4.89], [1.87, 6.47, 9.39], [2.83, 0.08, 5.0], [6.33, 8.71, 0.09], [6.23, 3.03, 4.05], [0.25, 6.34, 4.89], [10.09, 8.7, 4.37], [3.53, 3.46, 7.81], [9.39, 10.74, 2.61], [4.59, 0.27, 7.78], [9.13, 6.85, 6.67], [5.98, 3.18, 9.41], [0.25, 3.89, 3.84], [7.84, 5.94, 4.35], [9.04, 4.04, 5.96], [8.61, 5.36, 1.85], [10.62, 0.53, 10.83], [2.21, 8.62, 3.98], [4.57, 6.07, 8.37], [10.53, 10.14, 6.83], [6.43, 6.98, 6.52], [10.6, 3.27, 0.81], [5.77, 9.71, 4.88], [2.49, 6.01, 3.56], [4.61, 8.13, 2.83], [4.68, 8.6, 8.65], [7.6, 7.85, 8.97], [6.93, 5.68, 10.55], [7.21, 1.75, 7.42], [4.05, 9.95, 0.27], [0.75, 3.78, 6.54], [1.27, 7.96, 6.55], [1.25, 10.59, 2.16], [8.88, 9.46, 0.31], [7.36, 8.38, 2.76], [8.07, 9.34, 5.98], [9.91, 1.83, 6.89], [1.75, 0.66, 9.35], [6.76, 0.07, 2.56], [3.89, 4.46, 5.11], [8.9, 2.95, 9.32], [4.53, 6.68, 0.4], [8.95, 2.9, 3.17], [2.38, 3.73, 10.25], [0.64, 1.33, 4.15], [2.58, 5.72, 6.83], [8.18, 5.05, 8.22], [5.24, 2.51, 1.86], [6.75, 0.42, 10.27], [2.23, 7.48, 1.47], [0.44, 2.99, 8.88], [3.11, 2.59, 3.63], [6.24, 4.34, 6.54], [3.99, 8.41, 6.16], [9.15, 10.62, 8.88], [2.11, 9.27, 8.52], [10.67, 5.33, 8.24], [10.62, 8.2, 1.79], [3.96, 10.68, 2.87]], "Ta": [[4.45, 4.75, 6.95], [3.71, 6.51, 2.1], [3.78, 9.46, 4.49], [7.7, 5.56, 6.16], [10.43, 8.31, 6.2], [9.25, 6.71, 8.78], [2.25, 0.89, 3.29], [5.94, 1.21, 8.68], [10.14, 4.31, 2.23], [7.49, 3.9, 10.16], [10.54, 10.08, 1.32], [9.82, 3.6, 7.75], [7.7, 9.7, 9.89], [4.62, 3.74, 3.39]]}}, "density": {"method": "The volume that VASP's r²SCAN+rVV10 gave after the learned potential's quench.", "known_error": "It was 4% from the measured density (root mean square) in 45 oxide glasses and dense films.", "g_per_cm3": 8.53}, "thermal_conductivity": {"method": "Calculated by the harmonic theory of Allen and Feldman, in r²SCAN+rVV10 without spin, by our plane-wave PAW DFT code. That relaxed the cell's atoms again at its volume, to 0.003 eV/Å, and found its force constants by perturbation theory, at 500 eV and Γ. They were interpolated to 4×4×4 wavevectors, with the long-ranged forces of the Born charges. A mode's diffusivity sums its couplings to the others by the heat flux, and we gave that sum's delta function a Gaussian's standard deviation of 1.1 meV, which is four spacings of the lower half of the modes. The modes have Bose–Einstein statistics, and the structure is frozen at every temperature. Anharmonicity, the long free paths of sound waves, any electrons' heat and a film's interfaces are left out.", "known_error": "It usually reads low, and it failed its check on films. For about 55 bulk oxide glasses at room temperature, it gave a median 0.8 of the measured value, and 0.65 to 1.1 for eight in ten. About a quarter of those were measured as diffusivities, which we multiplied by our own heat capacities. For 19 oxide and nitride films the median was 0.8 too, but that range was 0.5 to 1.6, and it predicted the changes between one laboratory's films no better than assuming none. In–Zn and In–Ga–Zn oxides read 0.45 to 0.75, and no oxide of Hf or Zr could be checked. Other temperatures are nearly unchecked, and the cold values can be much lower still, as Si₃N₄'s was at 100 K.", "at_300_k_w_per_m_k": 0.754, "along_x_y_and_z_at_300_k_w_per_m_k": [0.79, 0.742, 0.73], "by_temperature_w_per_m_k": {"100 K": 0.383, "150 K": 0.521, "200 K": 0.623, "250 K": 0.699, "300 K": 0.754, "400 K": 0.826, "500 K": 0.868, "600 K": 0.893}}, "dielectric_response": {"method": "Perturbation theory in r²SCAN+rVV10 by our DFT code, on a shifted 2×2×2 mesh, with the ions' part from the harmonic modes at Γ. One soft mode can dominate that part in a cell.", "known_error": "These weren't themselves checked against measurements. In 356 oxide cells both constants were a median 2% above those of a method in VASP, whose static constant erred by about 25% against measured oxides. That one was 1.6 to 1.8 times too high for five of nine films with much La or Zr, and only 0.4 to 0.6 of the four highest measured constants, those of Nb₂O₅, SrTa₂O₆, LaLuO₃ and a bismuth borate.", "electronic_dielectric_constant": 4.32, "static_dielectric_constant": 19.8, "mean_born_charges_e": {"Hf": 5.2, "O": -2.48, "Ta": 5.93}}, "run_times": ["r²SCAN+rVV10 relaxation, perturbation theory with a field and Allen–Feldman sums in our DFT code (100 atoms): 761 s on 16 vCPUs (AMD EPYC)."]}